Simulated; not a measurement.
{"formula": "KLaS2", "space_group": "R-3m", "property": "point defect", "of": {"defect": "interstitial S"}, "method": {"name": "r²SCAN+rVV10 supercell at one k-point, searched from several starting structures in PBEsol, corrected for its size, and set against HSE06's band edges", "program": "VASP 6.6.1, with our DFT code for the band edges and the permittivity, and pydefect 0.10.1 for the correction"}, "notes": ["Charges from +4 to −2 were calculated, in a supercell of 48 atoms whose images lie 11.5 Å apart. There, at one mean-value k-point, away from Γ, VASP relaxed 25 defect structures with PBEsol, and then, with r²SCAN+rVV10, the best at each charge that the defect held. A relaxation stops, often at its first step in the second functional, once it is predicted to gain under 4 meV more in the first or 8 meV in the second, and that gain is counted. One that runs out of steps may have up to 50 meV left. The size correction (after Kumagai and Oba) uses a static permittivity of 7.2 to 13.9 by axis.", "The remaining notes are on the crystal's structure and ground state.", "The gap in r²SCAN+rVV10 is typically 20 to 30% too narrow, by our tests."], "caution": "Some of these results are doubtful; see the notes after them.", "values": {"host_band_gap_eV": 3.49, "stable_charges": [2, 0, -2], "transition_levels": [{"charges": "+2/0", "above_valence_band_eV": 0.71, "below_conduction_band_eV": 2.78}, {"charges": "0/-2", "above_valence_band_eV": 2.91, "below_conduction_band_eV": 0.58}], "formation_energy_with_fermi_level_at_valence_band_top_eV": {"+4": 0.61, "+3": 0.07, "+2": -0.18, "+1": 0.69, "0": 1.24, "-2": 7.05}, "formation_energy_with_fermi_level_in_mid_gap_eV": 1.24, "growth_for_these_energies": {"favours_the_defect": "most", "chemical_potentials_from_elements_at_0_K_eV": {"S": -0.11}, "in_equilibrium_with": ["solid K₂S₃ from the Materials Project", "solid LaS₂ from the Materials Project"]}, "opposite_growth": {"chemical_potentials_from_elements_at_0_K_eV": {"S": -3.89}, "in_equilibrium_with": ["elemental K", "solid LaS from the Materials Project"], "adds_to_formation_energy_eV": 3.78}}, "structure": {"cell": {"a": 4.273, "c": 21.747}, "sites": [["K", "3a", 0, 0, 0], ["La", "3b", 0, 0, 0.5], ["S", "6c", 0, 0, 0.2374]], "relaxed_in": "r²SCAN+rVV10", "starting_structure": "a measured one from the Crystallography Open Database"}, "ground_state": {"method": "r²SCAN+rVV10", "program": "our DFT code", "energy_above_hull_meV_per_atom": 0, "magnetic_order": "none"}, "notes_on_the_results": {"notes": ["Aligned by the mean electrostatic potential, HSE06's valence-band top lies 0.34 eV below r²SCAN+rVV10's, and its conduction-band bottom 0.20 eV above r²SCAN+rVV10's, whose gap is 2.95 eV with the supercell's settings. Unless it is said below, a deep level stays put while those edges move, so its depth changes by that edge's shift.", "The level (+2/0) takes more than one electron at once (negative U), and there the charge +1 lies 0.16 eV higher. The level (0/−2) takes more than one electron at once (negative U), and there the charge −1 lies 0.31 eV higher with its hole self-trapped (and its self-interaction taken out).", "At a charge of −2, it has 3 La at 2.70 Å, 1 K at 2.73 Å and 4 S at 2.94 to 3.22 Å. At a charge of 0, it has 1 S at 2.06 Å, and one S atom has moved 1.1 Å away from it. At a charge of +2, it has 2 S at 2.08 Å.", "At a charge of +4 it or the atoms near it can rearrange, but the best such structure that was found misses being stable by 0.79 eV where it comes nearest: it has 3 S at 2.08 Å, and one La atom has moved 0.9 Å away from it.", "From its element at 0 K, whatever else that would form, it costs 0.11 eV less.", "The following capture's numbers are only for information, and aren't settled, since one of its two states is never stable. At a charge of −1 the defect can capture an electron from the conduction-band bottom, which frees 0.89 eV. The atoms then move, by 4.0 amu^½ Å in mass-weighted distance, and give 0.78 eV to phonons, so the emission peaks at 0.11 eV. Of that relaxation, 0.16 eV is the correction for the cell's size, mostly for the ions' polarisation beyond it. The motion and its forces are only those within the cell. By the forces that set off that motion, the phonons' mean energy is 33 meV, and so the Huang–Rhys factor is 24. That makes the band 0.38 eV wide at half its height in the cold, and 0.50 eV at 300 K. The two states' parabolas cross 0.00 eV up, which is the classical barrier to capture without light. Any error in HSE06's gap passes into these energies. This capture is at the level (−1/−2), 2.59 eV above the valence-band top and 0.89 eV below the conduction-band bottom. That isn't among the levels above, since the state at a charge of −1 misses being stable by 0.31 eV where it comes nearest. In that state the hole traps itself. It is shared by two S, which close from 2.95 to 2.52 Å and hold 30% and 27% of its orbital.", "Much of the conduction-band bottom lies on La, whose 4f levels r²SCAN+rVV10 misplaces, so the defect's levels are less sure than usual.", "With the Fermi level at the valence-band top, the formation energy is 4.46 eV at a charge of −1. By these runs that charge is never stable.", "With the Fermi level less than 0.09 eV above the valence-band top its energy is below zero, so it would form until it had pushed the Fermi level back.", "The size correction reaches 3.4 eV, so the energy at a charge of +4 and +3 is less sure. Only its likeliest places were calculated, so a lower one may have been missed. Only the nearest neighbours are listed, so longer bonds may be left out. HSE06 often makes so wide a gap too narrow, by a few tenths of an eV or, in the widest, by over 2 eV, so levels may lie further from one edge or both than is given, and one just inside the true gap may be missed. The edges' error also passes into the formation energies of charged states, and of those with a shallow or localised carrier."], "on_the_method": {"known_error": "This sort of defect wasn't checked systematically, but donors' levels deeper than 0.1 eV were 0.4 eV from measured ones on average, and anion vacancies' 0.6 eV; formation energies were 0.5 eV off for Schottky and Frenkel pairs, nearly all in halides, and a like calculation of neutral oxygen vacancies was 0.8 eV off."}}, "run_times": {"this_property": ["Our DFT code, r²SCAN single point, 2 runs (4 atoms): 4 s (108 k-points) and 5 s (392 k-points) on 4 vCPUs (AMD EPYC).", "Our DFT code, r²SCAN single point with band energies, 2 runs (4 atoms, 108 k-points): 5 s (bands at 68 k-points) and 6 s (bands at 8 k-points) on 4 vCPUs (AMD EPYC).", "Our DFT code, HSE06 single point with band energies (4 atoms, 108 k-points, bands at 1 k-point): 20 s on 16 vCPUs (Intel Xeon).", "Our DFT code, r²SCAN single point with band energies (4 atoms, 196 k-points, bands at 4 k-points): 5 s on 4 vCPUs (Intel Xeon).", "Our DFT code, r²SCAN DFPT Γ-point phonons, permittivity and Born charges with their ground state (4 atoms, 108 k-points, further k-points of its own for the field's response): 33 s on 4 vCPUs (Intel Xeon).", "pydefect, finite-size charge corrections, 35 runs: 2 to 4 s each on 4 vCPUs, summing to 93 s.", "Its runs, timed or not, include those on the perfect crystal, and any on an element, but not those behind its hull of competing phases."]}}